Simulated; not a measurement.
{"formula": "La2Pd2Bi", "space_group": "P4/mbm", "property": "relaxed structure and formation energy", "method": {"name": "r²SCAN+rVV10", "program": "our DFT code"}, "notes": ["A learned potential took the relaxation's first steps, and DFT finished it. No distortion of lower symmetry was looked for, except any that an order of spins or orbitals brings, so the crystal may be unstable against one.", "The values with spin–orbit coupling rest on a further run, with no atom moved. All the others leave it out. In our tests on six compounds, our DFT code and VASP differed by 0.01 eV per atom on average in the coupling's effect on the formation energy.", "The hull is built from a list of measured and predicted phases of these elements, in the same method. Most of those were relaxed by a learned potential and then loosely by DFT, which in a few left the potential's cell as it was.", "In our tests the cohesive energies of 22 transition metals missed by 0.4 eV per atom on average, and a compound carries its elements' errors in proportion.", "Without spin–orbit coupling, which lowers free atoms of Tl, Pb, Bi and Po, the cohesive energy is too high.", "The states at the Fermi level are averaged over about 0.1 eV.", "The formation energy is relative to double hcp La, fcc Pd (ferromagnetic in r²SCAN+rVV10, unlike the real metal; the moments lower that metal by about 10 meV per Pd atom) and rhombohedral Bi.", "Our list of phases has no other structure of this formula, so none was compared."], "values": {"formation_energy_eV_per_atom": -0.968, "energy_above_hull_meV_per_atom": 61, "cohesive_energy_eV_per_atom": 4.95, "band_gap_eV": 0.0, "states_at_fermi_level_per_eV_per_atom": 0.71, "unenhanced_sommerfeld_coefficient_mJ_per_K2_per_mol_of_atoms": 1.68, "density_g_per_cm3": 9.27, "volume_Å3_per_atom": 25.06, "magnetic_order": "none", "formation_energy_with_spin_orbit_eV_per_atom": -0.955, "band_gap_with_spin_orbit_eV": 0.0, "states_at_fermi_level_with_spin_orbit_per_eV_per_atom": 0.71, "dimensions_of_bonding": 3, "is_polar": false, "nearest_neighbours_Å": {"Pd–Pd": 2.72, "La–Pd": 2.99, "Pd–Bi": 3.1}, "neighbours": {"La": "6 Pd (2 at 2.99 and 4 at 3.17 Å), 4 Bi at 3.53 Å and 7 La (1 at 3.99, 4 at 4.06 and 2 at 4.10 Å)", "Pd": "1 Pd at 2.72 Å, 6 La (2 at 2.99 and 4 at 3.17 Å) and 2 Bi at 3.10 Å", "Bi": "4 Pd at 3.10 Å and 8 La at 3.53 Å [distorted cuboctahedron]"}, "lowest_mixture_of_other_formulas": [{"formula": "LaBi", "space_group": "Fm-3m", "share_of_atoms": 0.4, "formation_energy_eV_per_atom": -1.305, "structure_is_from": "the Materials Project"}, {"formula": "La3Pd5", "space_group": "Fdd2", "share_of_atoms": 0.4, "formation_energy_eV_per_atom": -0.858, "structure_is_by_analogy": true}, {"formula": "LaPd3", "space_group": "Pm-3m", "share_of_atoms": 0.2, "formation_energy_eV_per_atom": -0.818, "structure_is_from": "the Materials Project"}], "energy_above_that_mixture_meV_per_atom": 61}, "structure": {"cell": {"a": 7.814, "c": 4.105}, "sites": [["La", "4g", 0.1805, 0.6805, 0], ["Pd", "4h", 0.377, 0.877, 0.5], ["Bi", "2b", 0, 0, 0.5]], "relaxed_in": "r²SCAN+rVV10", "before_relaxation": {"source": "a calculated one from the Alexandria database", "space_group": "P4/mbm", "cell": {"a": 8.027, "c": 4}, "sites": [["La", "4g", 0.1784, 0.6784, 0], ["Pd", "4h", 0.377, 0.877, 0.5], ["Bi", "2b", 0, 0, 0.5]]}}, "notes_on_the_results": {"notes": ["The relaxed crystal is itself among the listed phases, one from Alexandria.", "No lower state came from starting with parallel or opposed spins."], "on_the_method": {"known_error": "On compounds with a large volume per atom in our tests, it missed measured formation enthalpies by 0.06 eV per atom and volumes by 1.7% on average. Its competing phases and elements may have used any of our builds. Put on one zero, their energies agreed within 0.13 meV per atom in nine of ten, but about one magnetic run in fifty ended in another state."}}, "run_times": {"relaxation_and_ground_state": ["The learned potential PET-MAD, first guess at the structure, which DFT may not use (10 atoms): 16 s on 4 vCPUs (AMD EPYC).", "Our DFT code, r²SCAN+rVV10 single point, 7 runs (10 atoms): from 11 s (160 k-points, light settings) to 25 s (160 k-points, spin-polarised, light settings) on 4 vCPUs (AMD EPYC), summing to 2.2 min.", "Our DFT code, r²SCAN+rVV10 single point, 5 runs (spin-polarised, light settings): from 13 s (10 atoms, 160 k-points) to 23 s (20 atoms, 96 k-points) on 16 vCPUs (AMD EPYC), summing to 85 s.", "Our DFT code, r²SCAN+rVV10 relaxation (10 atoms, 160 k-points, 5 steps): 11 s on 16 vCPUs (AMD EPYC).", "Our DFT code, r²SCAN+rVV10 single point with band energies (10 atoms, 180 k-points, bands at 109 k-points): 13 s on 16 vCPUs (AMD EPYC).", "Our DFT code, r²SCAN+rVV10 single point with density of states (10 atoms, 108 k-points, 864-point k-mesh for the density of states): 14 s on 16 vCPUs (AMD EPYC).", "Our DFT code, r²SCAN+rVV10+SOC single point with density of states (10 atoms, 108 k-points, 864-point k-mesh for the density of states): 36 s on 16 vCPUs (AMD EPYC).", "Together these used 52 vCPU-minutes."]}}